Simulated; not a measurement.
{"formula": "Ir4Pt", "space_group": "Immm", "property": "optical response and colour of a metal", "method": {"name": "r²SCAN", "program": "dft", "known_error": "In our tests on 21 metals, its reflectance near 633 nm missed the measured one by 4 percentage points in the median, but by 19 to 28 in copper, TiN and AuAl₂, and in an earlier test by 38 in VN."}, "notes": ["The spectrum is that of independent particles, without local fields or spin–orbit coupling. The free electrons' damping isn't calculated, but taken as 0.1 eV. The transitions between bands are smeared by 0.1 eV, and their lifetimes, which would smooth peaks and dips, are left out.", "A reflectance is a flat surface's at normal incidence, and the colour is that of its mirror reflection in daylight. They and ε are means over polarisations. The film is free-standing and has that mean ε, and the sunlight is AM1.5G. The sphere is far smaller than the wavelength, and a value for a range is a mean over photon energy.", "The lowest plasmon is taken as the first energy at which ε₁ rises through zero with an ε₂ under 2, or under 5 if that zero is sharp."], "values": {"unscreened_plasma_energy_of_free_electrons_eV": 8.34, "least_unscreened_plasma_energy_over_polarisations_eV": 7.73, "polarisation_of_plasmon_and_onset": "along a", "lowest_plasmon_eV": null, "interband_onset_eV": null, "reflectance_percent": {"450 nm": 75, "550 nm": 74, "633 nm": 76, "650 nm": 76}, "permittivity_at_633_nm": {"ε1": -24, "ε2": 33}, "interband_ε2": {"0.5 eV": 196, "0.75 eV": 97, "1 eV": 57, "1.25 eV": 42, "1.5 eV": 37, "2 eV": 31, "3 eV": 17, "5 eV": 5.7}, "plasmonic_quality_−ε1/ε2_at_633_nm": 0.73, "colour_CIELAB": {"L*": 89, "a*": 0, "b*": 0, "C*": 0}, "sunlight_absorbed_by_an_opaque_piece_percent": 19, "daylight_through_a_10_nm_film_percent": 10, "width_of_hyperbolic_range_eV": 0.0, "absorption_of_a_small_sphere_in_water_um2_per_um3": {"400 to 700 nm": 7.4, "700 to 1350 nm": 1.7}, "mean_interband_ε2_from_800_to_2500_nm": 73}, "structure": {"cell": {"a": 2.732, "b": 3.856, "c": 13.677}, "sites": [["Ir", "4i", 0, 0, 0.2008], ["Ir", "4i", 0, 0, 0.3975], ["Pt", "2a", 0, 0, 0]], "relaxed_in": "r²SCAN", "starting_structure": "a calculated one from the Alexandria database"}, "ground_state": {"method": "r²SCAN", "program": "dft", "energy_above_hull_meV_per_atom": 45, "magnetic_order": "none"}, "notes_on_the_results": {"notes": ["The free electrons' plasma energy is 8.34 eV (9.0 along a, 8.2 along b and 7.7 along c). The plasmon is given for light polarised along a, where the crystal conducts best. That polarisation's ε₁ first rises through zero at 7.82 eV, but with an ε₂ of 3.2 that is too damped to count as a plasmon. With such a loss a zero counts only if its width is under a fifth of its energy, and this one's width is 4.62 eV. That polarisation has no plasmon up to 24 eV.", "For light polarised along a, the ε₂ of the transitions between bands is already over 1 at 0.3 eV, the lowest energy that is looked at, so no onset is given.", "The absorption of a small sphere of it in water has no strong, clear peak between 0.5 and 5 eV, but rises to 49 μm² per μm³ by 5 eV. The sphere's plasmon needs ε₁ near −3.5 and a small ε₂.", "From 7.69 eV to 7.82 eV, ε₁ is negative for one polarisation and positive for another. But to count as hyperbolic it has to be larger in size than ε₂ in both, and no such range is 0.05 eV wide. Within that stretch it comes nearest at 7.73 eV, where ε is −0.12 + 3.2i along a, 0.01 + 3.2i along b and 0.11 + 3.1i along c."]}, "run_times": {"this_property": ["r²SCAN single point with independent-particle optics (5 atoms, 972 k-points, 486-point k-mesh for the optics, 94 bands, k·p interpolation between the k-points): 2.0 min on 4 vCPUs (Intel Xeon)."]}}